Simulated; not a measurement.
{"material": "amorphous Si₃₇Al₃₃La₃₀ oxide", "nominal_atomic_percent": {"Al": 12.29, "La": 11.17, "O": 62.76, "Si": 13.78}, "how_its_cells_were_made": "The learned potential PET-MAD-S 1.6 cooled 6 melts of about 102 atoms (starting temperature 4200 to 4400 K) at 92 to 97 K/ps, with its pressure corrected to DFT's, to 45% of their starting temperature, and then to 300 K in a few ps. VASP, in r²SCAN+rVV10 without spin, then relaxed each glass's atoms and volume at 0 K. Springs kept the hot anions from pairing. So fast a quench leaves more disorder than a real glass has, and the composition may really crystallise or unmix.", "cells": 6, "density": {"method": "The volume that VASP's r²SCAN+rVV10 gave after the learned potential's quench.", "known_error": "It was 4% from the measured density (root mean square) in 45 oxide glasses and dense films.", "g_per_cm3": 3.97}, "thermal_conductivity": {"method": "Calculated by the harmonic theory of Allen and Feldman, in r²SCAN+rVV10 without spin, by our plane-wave PAW DFT code. That relaxed each cell's atoms again at its volume, to 0.003 eV/Å, and found its force constants by perturbation theory, at 500 eV and Γ. They were interpolated to 4×4×4 wavevectors, with the long-ranged forces of the Born charges. A mode's diffusivity sums its couplings to the others by the heat flux, and we gave that sum's delta function a Gaussian's standard deviation of 1.2 to 1.3 meV, which is four spacings of the lower half of the modes. The modes have Bose–Einstein statistics, and the structure is frozen at every temperature. Anharmonicity, the long free paths of sound waves, any electrons' heat and a film's interfaces are left out.", "known_error": "It usually reads low, and it failed its check on films. For about 55 bulk oxide glasses at room temperature, it gave a median 0.8 of the measured value, and 0.65 to 1.1 for eight in ten. About a quarter of those were measured as diffusivities, which we multiplied by our own heat capacities. For 19 oxide and nitride films the median was 0.8 too, but that range was 0.5 to 1.6, and it predicted the changes between one laboratory's films no better than assuming none. In–Zn and In–Ga–Zn oxides read 0.45 to 0.75, and no oxide of Hf or Zr could be checked. Other temperatures are nearly unchecked, and the cold values can be much lower still, as Si₃N₄'s was at 100 K.", "numerical_tests": "In tests on three to fourteen oxide cells each, other k-points, a higher cutoff or HSE06 moved the value at 300 K by under 2%. Twice the atoms moved Al₂O₃'s by 2%, and SiO₂'s by −1 ± 8%. VASP's force constants, with our own sum, agreed within 3% in two cells.", "cautions": ["Some of these results are doubtful; see the notes after them."], "at_300_k_w_per_m_k": 0.72, "its_standard_error_over_the_cells": 0.02, "by_cell_at_300_k_w_per_m_k": {"1": 0.767, "2": 0.711, "3": 0.734, "4": 0.765, "5": 0.711, "6": 0.628}, "thermal_diffusivity_at_300_k_mm2_per_s": 0.353, "by_temperature_w_per_m_k": {"100 K": 0.368, "150 K": 0.504, "200 K": 0.6, "250 K": 0.669, "300 K": 0.72, "400 K": 0.786, "500 K": 0.826, "600 K": 0.851}, "notes_on_the_results": {"cautions": ["In cell 5, some interpolated modes away from Γ are imaginary, and are left out."]}}, "minimum_thermal_conductivity": {"method": "Cahill and Pohl's formula, for comparison, with the speeds of sound from Voigt's averages of VASP's r²SCAN+rVV10 elastic constants. For those a learned potential proposed how the ions follow a strain.", "known_error": "For about 75 oxides and nitrides, the value at 300 K was a median 1.0 times the measured one, and 0.7 to 1.6 for eight in ten. Such cells' Young's moduli average about a fifth under the measured ones, so the speeds are probably a tenth low.", "longitudinal_and_transverse_speeds_km_per_s": [5.26, 2.82], "at_300_k_w_per_m_k": 0.94, "at_high_temperature_w_per_m_k": 1.1}, "thermodynamics": {"method": "Our harmonic sums over the same r²SCAN+rVV10 modes of our DFT code, at constant volume.", "known_error": "They weren't checked against measurements. They leave out anharmonicity, expansion, the glass transition and the configurational entropy.", "heat_capacity_j_per_g_k": {"100 K": 0.207, "150 K": 0.31, "200 K": 0.393, "250 K": 0.459, "300 K": 0.513, "400 K": 0.589, "500 K": 0.637, "600 K": 0.668}, "vibrational_entropy_at_300_k_j_per_k_and_mole_of_atoms": 17.6, "zero_point_energy_mev_per_atom": 84.9}, "vibrations": {"method": "Our sums over the same harmonic r²SCAN+rVV10 modes and Allen–Feldman diffusivities of our DFT code, with the cells pooled. A participation ratio is 1 where all atoms share a mode's energy equally.", "known_error": "They weren't checked against measurements. In four cells of various glasses, VASP's wavenumbers agreed within about 5 cm⁻¹ (root mean square). So small a cell describes the lowest band poorly, and overstates a localised mode's participation ratio.", "columns": ["per cent of the modes", "their mean diffusivity in mm²/s", "per cent of the conductivity at 300 K", "their mean participation ratio at Γ", "per cent of the infrared intensity at Γ, by the Born charges of every cell"], "by_wavenumber_per_cm": {"0 to 100": [8.7, 0.586, 21.1, 0.18, 1.3], "100 to 200": [15.6, 0.423, 26.5, 0.37, 5.5], "200 to 300": [14.1, 0.349, 18.4, 0.43, 6.2], "300 to 400": [12.7, 0.328, 13.9, 0.41, 8.2], "400 to 500": [11.3, 0.301, 9.9, 0.4, 11.2], "500 to 600": [7.8, 0.23, 4.4, 0.33, 7.0], "600 to 700": [6.3, 0.177, 2.2, 0.24, 7.0], "700 to 800": [5.2, 0.141, 1.2, 0.16, 9.7], "800 to 900": [5.4, 0.095, 0.6, 0.1, 12.7], "900 to 1000": [7.1, 0.157, 1.0, 0.14, 17.8], "1000 to 1100": [4.6, 0.191, 0.6, 0.11, 10.4], "1100 to 1200": [1.1, 0.137, 0.1, 0.05, 2.8], "1200 to 1300": [0.1, 0.032, 0.0, 0.02, 0.2]}}, "dielectric_response": {"method": "Perturbation theory in r²SCAN+rVV10 by our DFT code, on a shifted 2×2×2 mesh, with the ions' part from the harmonic modes at Γ. One soft mode can dominate that part in a cell, so these are medians over every cell.", "known_error": "These weren't themselves checked against measurements. In 356 oxide cells both constants were a median 2% above those of a method in VASP, whose static constant erred by about 25% against measured oxides. That one was 1.6 to 1.8 times too high for five of nine films with much La or Zr, and only 0.4 to 0.6 of the four highest measured constants, those of Nb₂O₅, SrTa₂O₆, LaLuO₃ and a bismuth borate.", "electronic_dielectric_constant": 2.99, "static_dielectric_constant": 11.2, "mean_born_charges_e": {"Al": 2.73, "La": 3.95, "O": -1.93, "Si": 3.17}}, "run_times": ["r²SCAN+rVV10 relaxation, perturbation theory with a field and Allen–Feldman sums in our DFT code, 6 runs (102 atoms): 333 to 576 s each on 16 vCPUs (AMD EPYC)."]}